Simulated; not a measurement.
{"formula": "Ba2Fe2O5", "space_group": "Imma", "property": "infrared spectrum", "method": {"name": "r²SCAN+U (U = 2.5 eV on Fe), from the harmonic vibrations at Γ and the Born charges, with those charges from Berry phases, and with the electronic permittivity in HSE06", "program": "dft", "known_error": "In our tests of r²SCAN on 200 measured infrared and Raman lines of 41 crystals, half of the frequencies were within 1.6% and nine in ten within 7%, soft ones worst, but no intensity was compared with a measurement; none of those tests was on a magnet."}, "notes": ["In our tests HSE06's electronic permittivity was 5% below the measured one in MnO, and 7 to 25% below PBEsol+U's in four oxides.", "By symmetry, the optical modes are 6Ag + 4B1g + 4B2g + 7B3g, seen in Raman spectra alone; 10B1u + 8B2u + 7B3u, seen in infrared spectra alone; and 5Au, seen in neither.", "Only a few kinds of bond are examined in naming a mode's motion, so it may also stretch others.", "The magnetic order has less symmetry than the atoms, and the modes are averaged over its domains, so any splitting that it causes is left out.", "The lines are at their harmonic, transverse frequencies. Stability away from Γ wasn't calculated. Intensities are areas, averaged over directions and for a mole of the formula as it's written. A relative one has the largest as 100, and is null where symmetry forbids the line. Brackets give the direction of the field that is absorbed. Only the main shares of the kinetic energy are given.", "The remaining notes are on the crystal's structure and ground state.", "In our tests on oxides, the gap in r²SCAN with a U missed measured ones by 0.5 eV on average, and was about as often too wide as too narrow.", "r²SCAN+U can choose the wrong magnetic order, or give one to a crystal that really has none."], "caution": "Some of these results are doubtful; see the notes after them.", "structure": {"cell": {"a": 5.795, "b": 15.535, "c": 5.885}, "sites": [["Ba", "8h", 0, 0.1163, 0.5003], ["Fe", "4a", 0, 0, 0], ["Fe", "4e", 0, 0.25, 0.0528], ["O", "4c", 0.25, 0.25, 0.25], ["O", "8g", 0.25, 0.0078, 0.25], ["O", "8h", 0, 0.1375, 0.9451]], "relaxed_in": "r²SCAN+U (U = 2.5 eV on Fe)", "starting_structure": "a calculated one from the Materials Project"}, "values": {"infrared_active_lines": 25, "strongest_line_cm-1": 216, "its_intensity_km_per_mol": 1655, "total_intensity_km_per_mol": 8290, "highest_polar_longitudinal_frequency_cm-1": 810, "lines": [{"frequency_cm-1": 86, "symmetry": "B3u (∥ a)", "relative_intensity": 0, "raman_active": false, "kinetic_energy": "O 95%"}, {"frequency_cm-1": 90, "symmetry": "B1g", "relative_intensity": null, "raman_active": true, "kinetic_energy": "Ba 99%"}, {"frequency_cm-1": 93, "symmetry": "B3g", "relative_intensity": null, "raman_active": true, "kinetic_energy": "Ba 88%"}, {"frequency_cm-1": 96, "symmetry": "Au", "relative_intensity": null, "raman_active": false, "kinetic_energy": "Ba 90%"}, {"frequency_cm-1": 104, "symmetry": "B1u (∥ c)", "relative_intensity": 0, "raman_active": false, "kinetic_energy": "Ba 94%"}, {"frequency_cm-1": 105, "symmetry": "B2u (∥ b)", "relative_intensity": 2, "raman_active": false, "kinetic_energy": "Ba 84%"}, {"frequency_cm-1": 112, "symmetry": "B2g", "relative_intensity": null, "raman_active": true, "kinetic_energy": "Ba 98%"}, {"frequency_cm-1": 124, "symmetry": "Ag", "relative_intensity": null, "raman_active": true, "kinetic_energy": "Ba 97%"}, {"frequency_cm-1": 128, "symmetry": "B3g", "relative_intensity": null, "raman_active": true, "kinetic_energy": "Ba 99%"}, {"frequency_cm-1": 134, "symmetry": "B2u (∥ b)", "relative_intensity": 33, "raman_active": false, "kinetic_energy": "Fe 76%, O 21%", "motion": "stretches Fe–O"}, {"frequency_cm-1": 134, "symmetry": "B3u (∥ a)", "relative_intensity": 29, "raman_active": false, "kinetic_energy": "Fe 38%, O 37%, Ba 25%"}, {"frequency_cm-1": 149, "symmetry": "B1u (∥ c)", "relative_intensity": 25, "raman_active": false, "kinetic_energy": "Fe 75%, O 17%"}, {"frequency_cm-1": 150, "symmetry": "Ag", "relative_intensity": null, "raman_active": true, "kinetic_energy": "Ba 96%"}, {"frequency_cm-1": 153, "symmetry": "B3g", "relative_intensity": null, "raman_active": true, "kinetic_energy": "O 53%, Fe 35%"}, {"frequency_cm-1": 158, "symmetry": "B2u (∥ b)", "relative_intensity": 13, "raman_active": false, "kinetic_energy": "Ba 39%, Fe 33%, O 28%"}, {"frequency_cm-1": 165, "symmetry": "B1u (∥ c)", "relative_intensity": 2, "raman_active": false, "kinetic_energy": "Fe 75%, Ba 21%"}, {"frequency_cm-1": 170, "symmetry": "B3u (∥ a)", "relative_intensity": 9, "raman_active": false, "kinetic_energy": "Fe 84%"}, {"frequency_cm-1": 170, "symmetry": "B1u (∥ c)", "relative_intensity": 0, "raman_active": false, "kinetic_energy": "Fe 82%", "motion": "stretches Fe–O"}, {"frequency_cm-1": 172, "symmetry": "Au", "relative_intensity": null, "raman_active": false, "kinetic_energy": "O 92%"}, {"frequency_cm-1": 211, "symmetry": "B2g", "relative_intensity": null, "raman_active": true, "kinetic_energy": "O 92%"}, {"frequency_cm-1": 216, "symmetry": "B1u (∥ c)", "relative_intensity": 100, "raman_active": false, "kinetic_energy": "O 86%", "motion": "stretches Fe–O"}, {"frequency_cm-1": 217, "symmetry": "B3u (∥ a)", "relative_intensity": 93, "raman_active": false, "kinetic_energy": "O 77%, Fe 22%", "motion": "stretches Fe–O"}, {"frequency_cm-1": 221, "symmetry": "B2u (∥ b)", "relative_intensity": 1, "raman_active": false, "kinetic_energy": "O 87%"}, {"frequency_cm-1": 235, "symmetry": "B1g", "relative_intensity": null, "raman_active": true, "kinetic_energy": "O 99%"}, {"frequency_cm-1": 239, "symmetry": "B1g", "relative_intensity": null, "raman_active": true, "kinetic_energy": "O 100%"}, {"frequency_cm-1": 248, "symmetry": "B1g", "relative_intensity": null, "raman_active": true, "kinetic_energy": "O 100%", "motion": "stretches Fe–O"}, {"frequency_cm-1": 264, "symmetry": "Ag", "relative_intensity": null, "raman_active": true, "kinetic_energy": "O 72%, Fe 23%"}, {"frequency_cm-1": 278, "symmetry": "Au", "relative_intensity": null, "raman_active": false, "kinetic_energy": "Fe 59%, O 36%"}, {"frequency_cm-1": 282, "symmetry": "B3u (∥ a)", "relative_intensity": 0, "raman_active": false, "kinetic_energy": "O 85%"}, {"frequency_cm-1": 284, "symmetry": "B3g", "relative_intensity": null, "raman_active": true, "kinetic_energy": "O 67%, Fe 32%"}, {"frequency_cm-1": 289, "symmetry": "B2u (∥ b)", "relative_intensity": 1, "raman_active": false, "kinetic_energy": "Fe 75%, O 17%"}, {"frequency_cm-1": 292, "symmetry": "B1u (∥ c)", "relative_intensity": 1, "raman_active": false, "kinetic_energy": "O 90%"}, {"frequency_cm-1": 302, "symmetry": "B1u (∥ c)", "relative_intensity": 4, "raman_active": false, "kinetic_energy": "O 88%"}, {"frequency_cm-1": 303, "symmetry": "Au", "relative_intensity": null, "raman_active": false, "kinetic_energy": "O 100%"}, {"frequency_cm-1": 315, "symmetry": "Ag", "relative_intensity": null, "raman_active": true, "kinetic_energy": "Fe 66%, O 32%"}, {"frequency_cm-1": 326, "symmetry": "B2u (∥ b)", "relative_intensity": 48, "raman_active": false, "kinetic_energy": "O 63%, Fe 35%"}, {"frequency_cm-1": 331, "symmetry": "Au", "relative_intensity": null, "raman_active": false, "kinetic_energy": "O 71%, Fe 26%"}, {"frequency_cm-1": 334, "symmetry": "B2g", "relative_intensity": null, "raman_active": true, "kinetic_energy": "O 69%, Fe 30%"}, {"frequency_cm-1": 339, "symmetry": "Ag", "relative_intensity": null, "raman_active": true, "kinetic_energy": "O 94%"}, {"frequency_cm-1": 362, "symmetry": "B2g", "relative_intensity": null, "raman_active": true, "kinetic_energy": "Fe 62%, O 37%"}, {"frequency_cm-1": 391, "symmetry": "B2u (∥ b)", "relative_intensity": 27, "raman_active": false, "kinetic_energy": "O 92%"}, {"frequency_cm-1": 406, "symmetry": "B3u (∥ a)", "relative_intensity": 0, "raman_active": false, "kinetic_energy": "O 99%", "motion": "stretches Fe–O"}, {"frequency_cm-1": 422, "symmetry": "B1u (∥ c)", "relative_intensity": 3, "raman_active": false, "kinetic_energy": "O 99%", "motion": "stretches Fe–O"}, {"frequency_cm-1": 443, "symmetry": "B3g", "relative_intensity": null, "raman_active": true, "kinetic_energy": "O 99%"}, {"frequency_cm-1": 484, "symmetry": "B3g", "relative_intensity": null, "raman_active": true, "kinetic_energy": "O 87%", "motion": "stretches Fe–O"}, {"frequency_cm-1": 558, "symmetry": "B1u (∥ c)", "relative_intensity": 18, "raman_active": false, "kinetic_energy": "O 93%", "motion": "stretches Fe–O"}, {"frequency_cm-1": 621, "symmetry": "B2u (∥ b)", "relative_intensity": 51, "raman_active": false, "kinetic_energy": "O 72%, Fe 28%", "motion": "stretches Fe–O"}, {"frequency_cm-1": 635, "symmetry": "Ag", "relative_intensity": null, "raman_active": true, "kinetic_energy": "O 97%", "motion": "stretches Fe–O"}, {"frequency_cm-1": 636, "symmetry": "B3g", "relative_intensity": null, "raman_active": true, "kinetic_energy": "O 83%, Fe 17%", "motion": "stretches Fe–O"}, {"frequency_cm-1": 711, "symmetry": "B3u (∥ a)", "relative_intensity": 34, "raman_active": false, "kinetic_energy": "O 88%", "motion": "stretches Fe–O"}, {"frequency_cm-1": 805, "symmetry": "B1u (∥ c)", "relative_intensity": 4, "raman_active": false, "kinetic_energy": "O 95%", "motion": "stretches Fe–O"}]}, "ground_state": {"method": "r²SCAN+U", "program": "dft", "energy_above_hull_meV_per_atom": 22, "magnetic_order": "antiferromagnetic"}, "notes_on_the_results": {"notes": ["The second strongest line, at 217 cm⁻¹, is 93% as strong as the strongest, so a small error could make them change places.", "The Born charges, as means over directions and each element's atoms, are 2.72 for Ba, 3.56 for Fe and −2.51 for O. A line's dipole needn't follow from the mean Born charges, since their principal values run from 1.81 to 4.57 for Fe and from −3.91 to −1.31 for O.", "The remaining notes are on the crystal's structure and ground state.", "The crystal's relaxation began in space group Ima2 with 18 atoms in the primitive cell, and ended within 0.03 Å of the higher symmetry of space group Imma.", "The crystal lies 22 meV per atom above another structure of this formula, one from the Materials Project in space group P2_1/c."]}, "run_times": {"this_property": ["r²SCAN+U finite-difference Γ-point phonons with their ground state (36 atoms, 32 k-points, spin-polarised): 14 min on 16 vCPUs (Intel Xeon).", "r²SCAN+U single point with Berry-phase polarisation, 30 runs (36 atoms, 50 k-points, spin-polarised): 27 to 67 s each on 16 vCPUs (AMD EPYC), summing to 27 min.", "HSE06 single point (36 atoms, 12 k-points, spin-polarised): 68 s on 16 vCPUs (AMD EPYC).", "HSE06 DFPT permittivity and Born charges with their ground state (36 atoms, 12 k-points, spin-polarised): 34 min on 32 vCPUs (Intel Xeon).", "Together these used 29 vCPU-hours."]}}